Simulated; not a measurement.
{"material": "amorphous La₅₃Zr₄₀Ge₇ oxide", "nominal_atomic_percent": {"Ge": 2.56, "La": 19.38, "O": 63.44, "Zr": 14.63}, "how_its_cells_were_made": "The learned potential PET-MAD-S 1.6 cooled 6 melts of about 101 atoms (starting temperature 3900 to 4500 K) at 86 to 98 K/ps, with its pressure corrected to DFT's, to 45% of their starting temperature, and then to 300 K in a few ps. VASP, in r²SCAN+rVV10 without spin, then relaxed each glass's atoms and volume at 0 K. Springs kept the hot anions from pairing. So fast a quench leaves more disorder than a real glass has, and the composition may really crystallise or unmix.", "cell": "Number 3 of 6. One cell's values scatter about the glass's.", "atoms_in_the_cell": {"Ge": 3, "La": 20, "O": 66, "Zr": 15}, "structure": {"method": "A learned potential's quench, last relaxed in r²SCAN+rVV10 by our DFT code.", "cubic_cell_side_angstrom": 11.487, "positions_angstrom": {"Ge": [[2.95, 5.46, 10.58], [2.06, 11.0, 6.17], [2.99, 6.52, 4.32]], "La": [[2.01, 7.77, 7.64], [10.57, 9.0, 5.37], [10.48, 11.04, 1.26], [4.98, 5.73, 7.36], [8.06, 8.19, 0.74], [4.86, 2.41, 10.57], [5.72, 3.89, 4.59], [11.29, 1.42, 4.13], [11.38, 5.59, 2.63], [4.69, 6.92, 1.71], [2.45, 2.73, 7.99], [9.1, 4.57, 6.24], [4.31, 0.89, 4.17], [5.54, 8.95, 4.82], [7.98, 0.15, 5.26], [7.5, 4.43, 1.76], [10.51, 1.29, 7.87], [3.7, 10.84, 0.62], [11.03, 5.19, 9.71], [6.83, 2.44, 7.81]], "O": [[6.75, 6.25, 0.23], [8.31, 2.17, 0.98], [0.6, 7.78, 2.53], [1.26, 0.68, 7.29], [8.99, 6.64, 2.26], [6.97, 7.43, 6.1], [1.38, 3.82, 1.46], [10.82, 2.92, 10.78], [3.46, 8.1, 3.68], [2.84, 6.99, 11.47], [3.92, 11.01, 6.17], [10.5, 8.91, 0.1], [4.67, 3.48, 8.46], [11.31, 3.99, 4.57], [4.41, 8.37, 7.63], [5.37, 8.69, 0.25], [8.84, 2.24, 6.4], [8.99, 4.74, 11.44], [6.6, 10.12, 6.74], [9.18, 6.92, 9.84], [1.54, 6.73, 5.26], [1.07, 1.68, 9.59], [8.54, 9.07, 4.4], [6.43, 6.94, 8.98], [10.29, 11.38, 5.86], [1.85, 4.27, 9.96], [1.36, 0.01, 11.47], [8.32, 9.45, 9.84], [8.12, 10.67, 0.73], [6.3, 11.02, 3.55], [5.22, 4.78, 2.4], [6.81, 4.5, 6.73], [7.82, 4.92, 4.13], [0.07, 6.22, 7.52], [8.9, 4.17, 8.8], [0.09, 3.44, 7.38], [5.92, 0.48, 0.23], [1.91, 0.65, 4.78], [6.23, 2.27, 2.78], [3.45, 0.67, 9.13], [3.42, 10.64, 2.89], [11.08, 10.63, 9.1], [6.47, 7.72, 3.02], [3.53, 3.04, 3.84], [3.22, 1.99, 0.82], [6.86, 3.58, 10.36], [11.45, 1.55, 1.78], [4.1, 4.61, 0.09], [5.97, 1.77, 5.73], [5.93, 0.57, 8.92], [3.42, 9.65, 9.94], [9.36, 8.7, 7.5], [2.65, 4.7, 6.69], [9.95, 6.61, 5.0], [2.15, 9.23, 1.16], [3.58, 6.39, 9.18], [0.18, 6.06, 0.35], [4.51, 6.13, 5.07], [2.27, 10.04, 7.8], [2.59, 5.63, 2.87], [8.96, 0.61, 3.17], [0.04, 10.47, 3.23], [1.53, 9.46, 5.42], [8.52, 1.06, 9.55], [5.99, 9.59, 9.25], [0.62, 7.92, 9.67]], "Zr": [[7.68, 5.56, 10.01], [8.87, 2.79, 10.7], [1.79, 9.44, 3.16], [7.23, 0.69, 2.05], [3.31, 3.77, 2.03], [4.51, 10.61, 8.14], [10.22, 8.81, 9.41], [8.19, 7.05, 4.08], [0.77, 4.93, 6.15], [7.2, 11.1, 10.27], [1.06, 2.19, 0.22], [7.34, 8.55, 7.77], [1.56, 11.23, 9.43], [0.85, 7.9, 0.34], [4.71, 8.11, 9.94]]}}, "density": {"method": "The volume that VASP's r²SCAN+rVV10 gave after the learned potential's quench.", "known_error": "It was 4% from the measured density (root mean square) in 45 oxide glasses and dense films.", "g_per_cm3": 5.94}, "thermal_conductivity": {"method": "Calculated by the harmonic theory of Allen and Feldman, in r²SCAN+rVV10 without spin, by our plane-wave PAW DFT code. That relaxed the cell's atoms again at its volume, to 0.003 eV/Å, and found its force constants by perturbation theory, at 500 eV and Γ. They were interpolated to 4×4×4 wavevectors, with the long-ranged forces of the Born charges. A mode's diffusivity sums its couplings to the others by the heat flux, and we gave that sum's delta function a Gaussian's standard deviation of 0.9 meV, which is four spacings of the lower half of the modes. The modes have Bose–Einstein statistics, and the structure is frozen at every temperature. Anharmonicity, the long free paths of sound waves, any electrons' heat and a film's interfaces are left out.", "known_error": "It usually reads low, and it failed its check on films. For about 55 bulk oxide glasses at room temperature, it gave a median 0.8 of the measured value, and 0.65 to 1.1 for eight in ten. About a quarter of those were measured as diffusivities, which we multiplied by our own heat capacities. For 19 oxide and nitride films the median was 0.8 too, but that range was 0.5 to 1.6, and it predicted the changes between one laboratory's films no better than assuming none. In–Zn and In–Ga–Zn oxides read 0.45 to 0.75, and no oxide of Hf or Zr could be checked. Other temperatures are nearly unchecked, and the cold values can be much lower still, as Si₃N₄'s was at 100 K.", "at_300_k_w_per_m_k": 0.789, "along_x_y_and_z_at_300_k_w_per_m_k": [0.787, 0.793, 0.787], "by_temperature_w_per_m_k": {"100 K": 0.425, "150 K": 0.573, "200 K": 0.674, "250 K": 0.743, "300 K": 0.789, "400 K": 0.844, "500 K": 0.874, "600 K": 0.891}}, "dielectric_response": {"method": "Perturbation theory in r²SCAN+rVV10 by our DFT code, on a shifted 2×2×2 mesh, with the ions' part from the harmonic modes at Γ. One soft mode can dominate that part in a cell.", "known_error": "These weren't themselves checked against measurements. In 356 oxide cells both constants were a median 2% above those of a method in VASP, whose static constant erred by about 25% against measured oxides. That one was 1.6 to 1.8 times too high for five of nine films with much La or Zr, and only 0.4 to 0.6 of the four highest measured constants, those of Nb₂O₅, SrTa₂O₆, LaLuO₃ and a bismuth borate.", "electronic_dielectric_constant": 4.37, "static_dielectric_constant": 24.2, "mean_born_charges_e": {"Ge": 3.49, "La": 4.19, "O": -2.55, "Zr": 4.93}}, "run_times": ["r²SCAN+rVV10 relaxation, perturbation theory with a field and Allen–Feldman sums in our DFT code (104 atoms): 783 s on 16 vCPUs (AMD EPYC)."]}